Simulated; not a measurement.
{"formula": "SnSiSe3", "space_group": "P2_1/c", "property": "point defect", "of": {"defect": "Se vacancy", "site": ["Se", "4e", 0.5102, 0.7237, 0.8065]}, "method": {"name": "DD-RSH-CAM supercell at one k-point, with the atoms held where r²SCAN+rVV10 left them after a search in PBEsol, and corrected for its size", "program": "VASP 6.6.1, with our DFT code for the band gap and the permittivities, and pydefect 0.10.1 for the correction", "known_error": "Seven anion vacancies' levels were 0.2 eV from measured ones on average."}, "notes": ["Charges from +2 to −2 were calculated, in a supercell of 60 atoms whose images lie 10.9 Å apart. There, at one mean-value k-point, away from Γ, VASP relaxed 17 defect structures with PBEsol, and then, with r²SCAN+rVV10, the best at each charge that the defect held. A relaxation stops, often at its first step in the second functional, once it is predicted to gain under 4 meV more in the first or 8 meV in the second, and that gain is counted. One that runs out of steps may have up to 50 meV left. The size correction (after Kumagai and Oba) uses a static permittivity of 9 to 29 by axis. Of three sites it is on the one that is lowest at a charge of +2, by 0.41 and 0.63 eV in PBEsol. Its other charges were started only there, and on another site its levels may differ.", "VASP then ran DD-RSH-CAM on four of the defect's structures and on the perfect cell, with the atoms held. Those are the states that were stable in r²SCAN or might become so, and the hybrid hasn't tested any other charge. The valence-band top is the perfect cell's highest level, moved by r²SCAN's step from its k-point to the true top, and the gap of 2.4 eV is DD-RSH-CAM's by our DFT code. These values leave out spin–orbit coupling, which narrows the ground state's gap by 0.04 eV. DD-RSH-CAM's share of exact exchange falls from 100% at short range to 13% at long range, which is the inverse of the crystal's electronic permittivity, and is half way between at 0.4 Å.", "Only the nearest neighbours are listed, so longer bonds may be left out.", "The remaining notes are on the crystal's structure and ground state.", "The gap in r²SCAN+rVV10 is typically 20 to 30% too narrow, by our tests."], "structure": {"cell": {"a": 7.502, "b": 10.893, "c": 7.007, "beta": 105.83}, "sites": [["Sn", "4e", 0.1307, 0.0617, 0.2821], ["Si", "4e", 0.3125, 0.7151, 0.4887], ["Se", "4e", 0.0481, 0.6756, 0.9072], ["Se", "4e", 0.23, 0.5156, 0.4224], ["Se", "4e", 0.5102, 0.7237, 0.8065]], "relaxed_in": "r²SCAN+rVV10", "starting_structure": "a calculated one from the Alexandria database"}, "values": {"host_band_gap_eV": 2.39, "stable_charges": null, "transition_levels": [{"charges": "+2/0", "above_valence_band_eV": null, "below_conduction_band_eV": null}, {"charges": "0/-2", "above_valence_band_eV": null, "below_conduction_band_eV": null}]}, "ground_state": {"method": "r²SCAN+rVV10", "program": "our DFT code", "energy_above_hull_meV_per_atom": 10, "magnetic_order": "none"}, "notes_on_the_results": {"notes": ["As the Fermi level rises through the gap, the defect's charge seems to go from +2 to 0, then −2. (+2/0) isn't settled: at a charge of +1, the search for a trapped electron found only one that has at most a quarter of its orbital on any one atom, and whose depth this method can't give. Such a carrier can still be a small polaron that one atom shares with its neighbours. By r²SCAN or r²SCAN+rVV10, with the self-interaction taken out, most that we examined had over two thirds of their orbital on seven atoms. Whatever that state's energy, the charges +2 and 0 cross 1.25 eV above the valence-band top and 1.14 eV below the conduction-band bottom. The charge of 0 may not be stable at all, since the state at a charge of +1 may lie lower. (0/−2) isn't settled, and came out 1.43 eV above the valence-band top and 0.95 eV below the conduction-band bottom. It takes more than one electron at once (negative U), and there the charge −1 lies 0.16 eV higher.", "Counting from the valence-band top, the study from r²SCAN+rVV10's energies, in HSE06's gap of 2.2 eV, has (+2/0) unsettled at 0.85 eV; (0/−2) at 1.21 eV. That puts (0/−2) 1.00 eV below HSE06's conduction-band bottom. Not all of that study's levels are settled.", "At a charge of +2, one Si atom nearby moves 1.3 Å away from the site, and then has 4 Se at 2.22 to 2.40 Å, while one other Si atom moves 1.2 Å away from the site. At a charge of 0, its 2 nearest Si (at first 2.31 Å away) move about 0.25 Å inwards. At a charge of −2, one Si atom nearby moves 1.2 Å towards the site, and then has 2 Se at 2.41 Å and 1 Si at 2.43 Å.", "The study in r²SCAN has these doubts, which the hybrid hasn't tested. With the Fermi level at the conduction-band bottom, Sn on Se's site and a distant vacancy of Sn together cost 1.7 eV less, so there this vacancy may turn into such a pair. With the Fermi level at the conduction-band bottom, Si on Se's site and a distant vacancy of Si together cost 2.5 eV less, so there this vacancy may turn into such a pair."]}, "run_times": {"this_property": ["Our DFT code, r²SCAN DFPT permittivity and Born charges with their ground state (20 atoms, 36 k-points, further k-points of its own for the field's response): 4.3 min on 16 vCPUs (Intel Xeon).", "Our DFT code, RPA@r²SCAN dielectric matrix at one q-point with its ground state (20 atoms, 2 k-points, 2,298 empty bands, 100 eV screening cutoff): 2.2 min on 16 vCPUs (Intel Xeon).", "Our DFT code, DD-RSH-CAM single point (20 atoms, 20 k-points): 3.0 min on 32 vCPUs (Intel Xeon).", "Our DFT code, DD-RSH-CAM's screened stand-in single point with band energies (20 atoms, 20 k-points, bands at 4 k-points): 5.0 min on 32 vCPUs (Intel Xeon).", "Our DFT code, r²SCAN single point (20 atoms, 20 k-points): 14 s on 4 vCPUs (AMD EPYC).", "Our DFT code, r²SCAN single point (20 atoms, 90 k-points): 15 s on 16 vCPUs (AMD EPYC).", "Our DFT code, r²SCAN single point with band energies, 6 runs (20 atoms): from 10 s (20 k-points, bands at 15 k-points) to 21 s (20 k-points, bands at 62 k-points) on 16 vCPUs, summing to 86 s.", "Our DFT code, r²SCAN single point with band energies (20 atoms, 20 k-points, bands at 4 k-points): 18 s on 4 vCPUs (AMD EPYC).", "Our DFT code, HSE06 single point with band energies (20 atoms, 20 k-points, bands at 4 k-points): 3.2 min on 32 vCPUs (Intel Xeon).", "Our DFT code, r²SCAN DFPT Γ-point phonons, permittivity and Born charges with their ground state (20 atoms, 36 k-points, further k-points of its own for the field's response): 4.3 min on 16 vCPUs (Intel Xeon).", "pydefect, finite-size charge corrections, 22 runs: 2 to 5 s each on 4 vCPUs, summing to 58 s.", "Its runs, timed or not, include those on the perfect crystal, and the semilocal search for the defect's structures."]}}